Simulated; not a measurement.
{"formula": "La6TaO12", "space_group": "R-3", "property": "Raman spectrum", "method": {"name": "harmonic modes at Γ, from force constants by displacements in r²SCAN", "program": "The DFT code, with our own scripts for the modes and their symmetries", "known_error": "In our tests on 8 metals, half of 23 measured Raman lines were met within 2.1%, but three were 13 to 15% off."}, "notes": ["Only a few kinds of bond are examined in naming a mode's motion, so it may also stretch others.", "The lines' areas aren't calculated.", "Scattering by magnons is left out.", "The k-points can move a metal's low modes far: in our tests a denser mesh raised one by half in one metal, and made a large imaginary one real in another.", "The values leave out spin–orbit coupling.", "The remaining notes are on the crystal's structure and ground state.", "r²SCAN can give a metal moments that are too large, or that the real one lacks, and can choose the wrong order."], "caution": "Some of these results are doubtful; see the notes after them.", "values": {"lines_allowed_by_symmetry": 18, "strongest_line_cm-1": null, "strongest_line_percent_of_area": null, "strongest_line_efficiency_1e-9_per_cm_per_sr": null, "total_efficiency_1e-9_per_cm_per_sr": null, "lines": [{"frequency_cm-1": 70, "symmetry": "Eg", "kinetic_energy_and_motion": "La 88%"}, {"frequency_cm-1": 96, "symmetry": "Eg", "kinetic_energy_and_motion": "La 90%"}, {"frequency_cm-1": 110, "symmetry": "Ag", "kinetic_energy_and_motion": "La 99%"}, {"frequency_cm-1": 116, "symmetry": "Ag", "kinetic_energy_and_motion": "La 97%"}, {"frequency_cm-1": 148, "symmetry": "Ag", "kinetic_energy_and_motion": "La 94%"}, {"frequency_cm-1": 150, "symmetry": "Eg", "kinetic_energy_and_motion": "La 94%"}, {"frequency_cm-1": 199, "symmetry": "Eg", "kinetic_energy_and_motion": "O 91%; turns TaO₆ groups"}, {"frequency_cm-1": 218, "symmetry": "Ag", "kinetic_energy_and_motion": "O 94%; turns TaO₆ groups"}, {"frequency_cm-1": 257, "symmetry": "Eg", "kinetic_energy_and_motion": "O 94%; stretches La–O"}, {"frequency_cm-1": 275, "symmetry": "Ag", "kinetic_energy_and_motion": "O 100%; stretches La–O"}, {"frequency_cm-1": 276, "symmetry": "Eg", "kinetic_energy_and_motion": "O 89%; stretches La–O"}, {"frequency_cm-1": 334, "symmetry": "Ag", "kinetic_energy_and_motion": "O 98%; stretches La–O"}, {"frequency_cm-1": 367, "symmetry": "Ag", "kinetic_energy_and_motion": "O 100%; bends TaO₆ groups"}, {"frequency_cm-1": 381, "symmetry": "Eg", "kinetic_energy_and_motion": "O 100%; bends TaO₆ groups"}, {"frequency_cm-1": 399, "symmetry": "Ag", "kinetic_energy_and_motion": "O 98%; stretches La–O"}, {"frequency_cm-1": 450, "symmetry": "Eg", "kinetic_energy_and_motion": "O 100%; stretches La–O"}, {"frequency_cm-1": 535, "symmetry": "Eg", "kinetic_energy_and_motion": "O 100%; stretches Ta–O antisymmetrically"}, {"frequency_cm-1": 699, "symmetry": "Ag", "kinetic_energy_and_motion": "O 100%; stretches Ta–O symmetrically"}], "optical_modes_by_where_symmetry_allows_them": {"Raman": "9Ag + 9Eg", "infrared": "9Au + 9Eu"}}, "structure": {"cell": {"a": 10.33, "c": 9.916}, "sites": [["La", "18f", 0.0526, 0.2602, 0.6536], ["Ta", "3a", 0, 0, 0], ["O", "18f", 0.0391, 0.2275, 0.404], ["O", "18f", 0.0407, 0.1833, 0.8934]], "relaxed_in": "r²SCAN", "starting_structure": "a calculated one from the Alexandria database"}, "ground_state": {"method": "r²SCAN", "program": "dft", "energy_above_hull_meV_per_atom": 50, "magnetic_order": "ferromagnetic"}, "notes_on_the_results": {"notes": ["In frozen waves, with the same functional and other k-points, the mode nearest to the one at 70 cm⁻¹ lies at 86, so that frequency is doubtful.", "In r²SCAN the crystal has no gap, so any laser would be in resonance.", "A separate calculation of its harmonic spectrum, by frozen waves, found no imaginary mode at its own wavevectors.", "The remaining notes are on the crystal's structure and ground state.", "The ground state's Fermi level lies less than 0.1 eV below a gap of about 4.3 eV, with 1 hole between them for every 19 atoms. The crystal's carriers and moments are those of holes in its anions' p bands. A functional without exact exchange spreads such holes too far, and so can a hybrid on the same symmetric structure. A real crystal would probably trap them, on single anions or in bonds between two, and not be a magnetic metal."]}, "run_times": {"this_property": ["r²SCAN finite-difference Γ-point phonons with their ground state (19 atoms, 320 k-points, spin-polarised): 28 min on 16 vCPUs (AMD EPYC)."]}}